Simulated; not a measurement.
{"formula": "NaCe(CO3)2", "space_group": "Pmc2_1", "property": "orbital make-up of the electronic states", "method": {"name": "r²SCAN+U (U = 1 eV on Ce), with Löwdin's projections of the states", "program": "dft", "known_error": "We haven't tested it with a U on an f shell, and without a U another choice of orbitals often changes a share by 10 to 60% of itself, and typically moves a centre by 0.1 eV, or by 0.3 for an early metal's d and 0.7 for a metal's p."}, "notes": ["The DFT code projects the states on free atoms' orbitals, made orthogonal by Löwdin's method, and our own script averages over energy, so counts and shares are approximate.", "A shell's centre is the mean energy of the middle 80% of its filled states, over all its element's atoms, and its marks are the means around their 10% and 90% points. Its count includes its share of the bonds, so a formally empty shell has one too.", "What a shell has below the lowest energy that is counted, as in the 2s bands of N, O and F, is left out, so its count can be short.", "Energies are from the valence-band top, and states are counted down to −12 eV. A shell may have gaps between its marks, so its centre is a mean and needn't be a level. Weight in a distant band can pull a mark far out, and the centre too.", "The U lowers the filled states of the shell that it acts on and raises the empty ones, so these figures depend on its size.", "The shares of the highest filled and the lowest empty state are means over any states that are degenerate with them. Those within 0.3 eV can differ, since a flatter band nearby can outweigh that state.", "Most metals' empty p shells aren't projected on, so their neighbours' counts and shares take in part of that weight.", "The d shell of Ce is wide enough to take in part of the neighbours' states, so its weight in the filled states can be too high.", "These states are calculated without spin–orbit coupling, which would split Ce 4f.", "The remaining notes are on the crystal's structure and ground state.", "In our tests on UO₂, CeO₂ and CeF₃, the gap in r²SCAN+U was about 1 to 3 eV too narrow (against the measured gaps in Chen and Kaltsoyannis, J. Phys. Chem. C 126, 11426, 2022; Lukens et al., Chemical Science, 2023; and Itoh et al., Journal of Luminescence, 2009).", "r²SCAN+U can choose the wrong magnetic order, or give one to a crystal that really has none."], "caution": "The crystal's structure or ground state is in some doubt; see the notes after the results.", "structure": {"cell": {"a": 5.15, "b": 6.409, "c": 7.125}, "sites": [["Na", "2a", 0, 0.0226, 0], ["Ce", "2b", 0.5, 0.3645, 0.2964], ["C", "2a", 0, 0.4677, 0.9689], ["C", "2b", 0.5, 0.0865, 0.7161], ["O", "2a", 0, 0.3553, 0.3853], ["O", "2b", 0.5, 0.2688, 0.6386], ["O", "4c", 0.2185, 0.3788, 0.0052], ["O", "4c", 0.2876, 0.009, 0.2528]], "relaxed_in": "r²SCAN+U (U = 1 eV on Ce)", "starting_structure": "a calculated one from the Materials Project"}, "values": {"filled_shells": {"Ce 5d": {"electrons_per_atom": 1.1, "centre_eV": -5.56, "lower_mark_eV": -9.2, "upper_mark_eV": -2.8}, "Ce 4f": {"electrons_per_atom": 1.2, "centre_eV": -0.21, "lower_mark_eV": -3.0, "upper_mark_eV": 0.0}, "C 2p": {"electrons_per_atom": 1.4, "centre_eV": -7.78, "lower_mark_eV": -8.4, "upper_mark_eV": -7.3}, "O 2p": {"electrons_per_atom": 4.7, "centre_eV": -4.94, "lower_mark_eV": -8.8, "upper_mark_eV": -2.6}}, "shares_within_0.3_eV_of_the_valence_band_top_percent": {"Ce 4f": 99, "O 2p": 1}, "shares_within_0.3_eV_of_the_conduction_band_bottom_percent": {"Ce 4f": 97, "O 2p": 1, "Ce 5d": 1}, "shares_of_the_highest_filled_state_percent": {"Ce 4f": 99, "O 2p": 1}, "shares_of_the_lowest_empty_state_percent": {"Ce 4f": 97, "C 2p": 1}, "other_spins_edge_below_the_valence_band_top_eV": 1.84, "other_spins_edge_above_the_conduction_band_bottom_eV": 0.86, "top_and_bottom_have_opposite_spins": false}, "ground_state": {"method": "r²SCAN+U", "program": "dft", "energy_above_hull_meV_per_atom": 0, "magnetic_order": "ferromagnetic", "kind_of_order_is_decided_in_this_method": false}, "notes_on_the_results": {"notes": ["The remaining notes are on the crystal's structure and ground state.", "The magnetic order is undecided, since the lowest states are too close to rank with confidence.", "The gap depends on the order: in r²SCAN+U and on the same k-points, another state, with opposed spins and no net moment, has a gap that is 0.06 eV wider.", "The electrons with a U may settle in several states, and this is the lowest that a search found in this cell."]}, "run_times": {"this_property": ["r²SCAN+U single point with density of states (20 atoms, 80 k-points, 792-point k-mesh for the density of states, spin-polarised): 3.6 min on 16 vCPUs (Intel Xeon)."]}}